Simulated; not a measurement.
{"formula": "KAu3Te2", "space_group": "P-3m1", "property": "effective masses", "method": {"name": "r²SCAN+rVV10 without spin–orbit coupling or phonons, as the bare bands' conductivity masses, averaged over each edge's carriers at 300 K", "program": "The DFT code and BoltzTraP2 26.3.1", "known_error": "In our tests against HSE06 with spin–orbit coupling, r²SCAN's mean masses were 8% off for the electrons of 12 semiconductors and 13% off for the holes of nine, which were mostly too light."}, "notes": ["A carrier's mass is the harmonic mean over directions.", "The distance to the next band is the least at one k-point, among the states within 0.1 eV of the edge.", "Spin–orbit coupling on its heavy atoms can change the masses markedly.", "Spin–orbit coupling splits a degenerate valence top, and can make the holes' density-of-states mass lighter.", "The remaining notes are on the crystal's structure and ground state.", "Without spin–orbit coupling, a narrow gap in r²SCAN+rVV10 of a compound of Sb, Te, Hg or Tl can be too wide as well as too narrow.", "With spin–orbit coupling a gap in r²SCAN+rVV10 is usually too narrow, so it needn't be nearer the real one than the gap without."], "values": {"electron_mass_mₑ": 0.58, "electron_masses_by_direction_mₑ": {"in the ab plane": 0.49, "along c": 0.89}, "electron_density_of_states_mass_mₑ": 0.69, "effective_density_of_conduction_states_at_300_K_per_cm3": 1.4e+19, "conduction_bottom_at": "Γ", "distance_to_the_next_conduction_band_eV": 1.52, "hole_mass_mₑ": 0.41, "hole_masses_by_direction_mₑ": {"in the ab plane": 0.34, "along c": 0.75}, "hole_density_of_states_mass_mₑ": 0.84, "effective_density_of_valence_states_at_300_K_per_cm3": 1.9e+19, "valence_top_at": "A", "distance_to_the_next_valence_band_eV": 0.0}, "structure": {"cell": {"a": 5.961, "c": 6.08}, "sites": [["K", "1a", 0, 0, 0], ["Au", "3f", 0.5, 0, 0.5], ["Te", "2d", "1/3", "2/3", 0.171]], "relaxed_in": "r²SCAN+rVV10", "starting_structure": "a calculated one from the Alexandria database"}, "ground_state": {"method": "r²SCAN+rVV10", "program": "dft", "energy_above_hull_meV_per_atom": 77, "magnetic_order": "none"}, "notes_on_the_results": {"notes": ["Two bands meet at the valence top, to within 5 meV.", "The remaining notes are on the crystal's structure and ground state.", "An estimate puts this formula's other structure higher. It rests on a stored DFT result in the DFT code's r²SCAN, shifted by a fit to the scale of the DFT code's r²SCAN+rVV10. Only the shift depends on a structure that a learned potential relaxed."]}, "run_times": {"this_property": ["r²SCAN+rVV10 single point with band energies (6 atoms, 135 k-points, bands at 42 k-points): 12 s on 4 vCPUs (Intel Xeon).", "r²SCAN+rVV10 single point with band energies, 5 runs (6 atoms, 135 k-points): from 6 s (bands at 141 k-points) to 28 s (bands at 320 k-points) on 16 vCPUs, summing to 61 s.", "BoltzTraP2, band interpolation and Boltzmann transport (6 atoms, 3 bands, 540 irreducible k-points): 23 s on 4 vCPUs (AMD EPYC).", "Together these used 19 vCPU-minutes."]}}